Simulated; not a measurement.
{"formula": "K2Rh3S4", "space_group": "Fmmm", "property": "effective masses", "method": {"name": "r²SCAN without spin–orbit coupling or phonons, as the bare bands' conductivity masses, averaged over each edge's carriers at 300 K", "program": "The DFT code and BoltzTraP2 26.3.1"}, "notes": ["A carrier's mass is the harmonic mean over directions.", "The distance to the next band is the least at one k-point, among the states within 0.1 eV of the edge.", "The moments are held in their order, which a real crystal may have lost at 300 K. Another order, even of nearly the same energy, can halve or double a heavy mass.", "Values are capped at 50 mₑ. A heavier mass is only rough, and the interpolation's noise can make it far too light.", "The remaining notes are on the crystal's structure and ground state.", "r²SCAN can choose the wrong magnetic order, or give one to a crystal that really has none."], "caution": "Some of these results are doubtful; see the notes after them.", "values": {"electron_mass_mₑ": 4.1, "electron_masses_by_direction_mₑ": {"along a": 2.1, "along b": 3.9, "along c": "over 50"}, "electron_density_of_states_mass_mₑ": 9.6, "effective_density_of_conduction_states_at_300_K_per_cm3": 7.5e+20, "distance_to_the_next_conduction_band_of_its_spin_eV": 0.09, "hole_mass_mₑ": 2.1, "hole_masses_by_direction_mₑ": {"along a": 1.4, "along b": 1.4, "along c": "over 50"}, "hole_density_of_states_mass_mₑ": 3.5, "effective_density_of_valence_states_at_300_K_per_cm3": 1.6e+20, "distance_to_the_next_valence_band_of_its_spin_eV": 0.0}, "structure": {"cell": {"a": 5.949, "b": 10.24, "c": 13.308}, "sites": [["K", "8i", 0, 0, 0.3456], ["Rh", "4a", 0, 0, 0], ["Rh", "8e", 0.25, 0.25, 0], ["S", "16m", 0, 0.1663, 0.1189]], "relaxed_in": "r²SCAN", "starting_structure": "a calculated one from the Alexandria database"}, "ground_state": {"method": "r²SCAN", "program": "dft", "energy_above_hull_meV_per_atom": 17, "magnetic_order": "antiferromagnetic"}, "notes_on_the_results": {"notes": ["Electrons: 2.10 mₑ along a, 3.93 along b and 1000 along c, with a harmonic mean of 4.10. Their density-of-states mass, with all bands and valleys, is 9.61 mₑ. At the edge's own wavevector, the next band of its spin lies 0.27 eV higher. Among the states within 0.1 eV of the edge, that vertical distance falls to about 0.09 eV.", "Holes: 1.43 mₑ along a, 1.43 along b and 400 along c, with a harmonic mean of 2.14. Their density-of-states mass, with all bands and valleys, is 3.51 mₑ. At the edge's own wavevector, the next band of its spin lies 0.02 eV lower. Among the states within 0.1 eV of the edge, that vertical distance falls to zero.", "The gap of these bands, 0.20 eV, is well under HSE06's, 1.19, but HSE06 can overstate the gaps of such compounds, so either may be the nearer.", "The real crystal may be a metal, without these band edges.", "The magnetic cell is twice as large as the crystal's primitive cell. That folds the bands, so the next band can be the same one, brought from another wavevector.", "The remaining notes are on the crystal's structure and ground state.", "Calculated moments can open a gap as narrow as this crystal's in one that is really a metal, as r²SCAN's do in TaSe₂, though a real gap may also be wider.", "The ground state leaves out spin–orbit coupling, which is strong on Rh, and can change or remove the moments, and with them the order and any gap."], "on_the_method": {"known_error": "We have no test on magnets or on bands as narrow as its electrons', whose masses depend strongly on the functional, and whose real carriers often hop as small polarons."}}, "run_times": {"this_property": ["r²SCAN single point with band energies, 6 runs (18 atoms, 120 k-points, spin-polarised): from 16 s (bands at 2 k-points) to 96 s (bands at 320 k-points) on 16 vCPUs (AMD EPYC), summing to 5.5 min.", "BoltzTraP2, band interpolation and Boltzmann transport (18 atoms, 10 bands, 443 irreducible k-points): 7 s on 4 vCPUs (AMD EPYC).", "Together these used 89 vCPU-minutes."]}}